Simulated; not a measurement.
{"formula": "La3ZrAs4", "space_group": "Cmmm", "property": "Bader charges", "method": {"name": "r²SCAN+rVV10, with Bader's analysis of the density", "program": "our DFT code", "known_error": "In our tests on over 100 crystals, our DFT code's and VASP's mean charges of an element differed by 0.01 e in the median, and by about 0.3 e at most, in perchlorates, where our DFT code's match a calculation with all the electrons."}, "notes": ["A Bader charge is not an oxidation state: in a salt it's usually smaller, and in an alloy it also counts how the atoms share the space.", "Our own script averages the atoms' charges, and gives any maximum of the density on a bond between two like atoms of a non-metal or metalloid to those atoms.", "Electrons between the atoms, as in an electride, count as an atom's unless the density has a maximum there."], "values": {"mean_charges_e": {"La": 1.6, "Zr": 1.78, "As": -1.65}, "mean_basin_volumes_Å3": {"La": 22.4, "Zr": 16.0, "As": 32.4}}, "structure": {"cell": {"a": 8.481, "b": 11.923, "c": 4.211}, "sites": [["La", "2a", 0, 0, 0], ["La", "4f", 0.25, 0.25, 0.5], ["Zr", "2b", 0.5, 0, 0], ["As", "4h", 0.2716, 0, 0.5], ["As", "4i", 0, 0.2626, 0]], "relaxed_in": "r²SCAN+rVV10", "starting_structure": "a calculated one from the Alexandria database"}, "ground_state": {"method": "r²SCAN+rVV10", "program": "our DFT code", "energy_above_hull_meV_per_atom": 53, "magnetic_order": "none"}, "run_times": {"this_property": ["Our DFT code, r²SCAN+rVV10 single point with Bader charges (8 atoms, 432 k-points): 12 s on 16 vCPUs (AMD EPYC)."]}}